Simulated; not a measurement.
{"formula": "Ca2MnO3", "space_group": "P-3m1", "property": "relaxed structure and formation energy", "method": {"name": "r²SCAN+U (U = 1.7 eV on Mn)", "program": "dft", "known_error": "On oxides and halides with a U in our tests, it missed measured formation enthalpies by 0.03 eV per atom and volumes by 1% on average. Its competing phases and elements may have used any of our builds. Put on one zero, their energies agreed within 0.13 meV per atom in nine of ten, but about one magnetic run in fifty ended in another state."}, "notes": ["A learned potential took the relaxation's first steps, and DFT finished it. No distortion of lower symmetry was looked for, except any that an order of spins or orbitals brings, so the crystal may be unstable against one.", "The hull is built from a list of measured and predicted phases of these elements, in the same method. Most of those were relaxed by a learned potential and then loosely by DFT, which in a few left the potential's cell as it was.", "The energies of the metals with a U, and of O₂, F₂ and Cl₂, each have a shift that is fitted to measured formation enthalpies.", "A label such as O1 counts that element's sites, in the structure's order.", "The formation energy is relative to fcc Ca, Mn's fitted energy and O₂'s fitted energy.", "Its gap is called direct or indirect in the zone of the magnetic cell, which is 4 times as large as the crystal's primitive cell and folds its bands.", "In our tests on oxides of divalent Mn or Ni, the gap in r²SCAN with a U was mostly too narrow, by up to 1.8 eV.", "r²SCAN+U can choose the wrong magnetic order, or give one to a crystal that really has none."], "caution": "Some of these results are doubtful; see the notes after them.", "structure": {"cell": {"a": 3.316, "c": 8.039}, "sites": [["Ca", "2d", "1/3", "2/3", 0.3256], ["Mn", "1a", 0, 0, 0], ["O", "1b", 0, 0, 0.5], ["O", "2d", "1/3", "2/3", 0.8456]], "relaxed_in": "r²SCAN+U (U = 1.7 eV on Mn)", "before_relaxation": {"source": "a calculated one from the Open Quantum Materials Database", "space_group": "P-3m1", "cell": {"a": 3.311, "c": 8.004}, "sites": [["Ca", "2d", "1/3", "2/3", 0.3255], ["Mn", "1a", 0, 0, 0], ["O", "1b", 0, 0, 0.5], ["O", "2d", "1/3", "2/3", 0.8458]]}}, "values": {"formation_energy_eV_per_atom": -2.831, "energy_above_hull_meV_per_atom": 20, "band_gap_eV": 3.39, "gap_is_direct": false, "least_direct_gap_eV": 3.43, "density_g_per_cm3": 3.97, "volume_Å3_per_atom": 12.76, "magnetic_order": "antiferromagnetic", "kind_of_order_is_decided_in_this_method": true, "net_moment_μB_per_formula_unit": 0.0, "dimensions_of_bonding": 3, "is_polar": false, "nearest_neighbours_Å": {"Mn–O": 2.28, "Ca–O": 2.36}, "neighbours": {"Ca": "6 O (3 at 2.36 and 3 at 2.37 Å) [CaO₆ octahedron]", "Mn": "6 O at 2.28 Å [MnO₆ octahedron, angles 87 to 93°]", "O1": "6 Ca at 2.37 Å", "O2": "3 Mn at 2.28 Å and 3 Ca at 2.36 Å"}, "shortest_distances_of_other_pairs_Å": {"Ca–Mn": 3.24, "Ca–Ca": 3.32, "Mn–Mn": 3.32}, "lowest_mixture_of_other_formulas": [{"formula": "CaO", "space_group": "Fm-3m", "share_of_atoms": 0.667, "formation_energy_eV_per_atom": -3.293, "structure_is_from": "the Materials Project"}, {"formula": "MnO", "space_group": "Fm-3m", "share_of_atoms": 0.333, "formation_energy_eV_per_atom": -1.97, "structure_is_from": "the Materials Project"}], "energy_above_that_mixture_meV_per_atom": 20}, "notes_on_the_results": {"notes": ["Through its 6 O, Ca shares edges with 9 Ca and 3 Mn, and corners with 3 Ca (Ca–O–Ca 180°) and 3 Mn. Through its 6 O, Mn shares edges with 6 Ca and 6 Mn, and corners with 6 Ca.", "Another structure of this formula, one from the Materials Project in space group I4/mmm, lies 6 meV per atom above the crystal.", "In its magnetic order, a distortion shifts atoms by up to 0.02 Å, which is averaged out in the structure that is given.", "Occupations of the d shells' natural orbitals, out of 1 for each spin, with U = 1.7 eV on Mn: Mn, majority 1.00 × 5 and minority 0.09 × 2, 0.03 × 3."]}, "run_times": {"relaxation_and_ground_state": ["The learned potential PET-OMat, first guess at the structure, which DFT may not use (6 atoms): 9 s on 4 vCPUs (AMD EPYC).", "r²SCAN+U single point, 8 runs (spin-polarised): from 6 s (6 atoms, 72 k-points, light settings) to 14 s (6 atoms, 576 k-points) on 4 vCPUs (AMD EPYC), summing to 71 s.", "r²SCAN+U single point, 5 runs (spin-polarised): from 8 s (24 atoms, 36 k-points, light settings) to 19 s (24 atoms, 144 k-points) on 16 vCPUs (AMD EPYC), summing to 60 s.", "r²SCAN+U relaxation (6 atoms, 144 k-points, spin-polarised, 5 steps): 13 s on 4 vCPUs (AMD EPYC).", "r²SCAN+U relaxation, 3 runs (spin-polarised): from 21 s (12 atoms, 288 k-points, 5 steps) to 55 s (24 atoms, 144 k-points, 4 steps) on 16 vCPUs (AMD EPYC), summing to 98 s.", "r²SCAN+U single point with band energies, 3 runs (24 atoms, 144 k-points, spin-polarised): from 31 s (bands at 26 k-points) to 57 s (bands at 94 k-points) on 16 vCPUs (AMD EPYC), summing to 2.1 min.", "Together these used 82 vCPU-minutes."]}}